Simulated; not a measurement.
{"material": "amorphous Y₀.₉La₀.₁O₀.₉₁N₀.₃₉ on monolayer MoS₂", "family": "amorphous insulators on monolayer channels", "design": {"channel": "MoS2", "host": "Y", "guest": "La", "share": 0.1, "nitrogen": 0.3}, "what": "one periodic stack of amorphous Y₀.₉La₀.₁O₀.₉₁N₀.₃₉ and monolayer MoS₂, with two interfaces", "formula": "La5Mo12Y43H8N20O46S24", "method": "A stack is periodic, with one perfect trigonal prismatic sheet of 12 formula units between the two faces of a film of the insulator. The film was melted and quenched alone by the learned potential PET-MAD, with every mass set to 25 u, and four hydrogens on each face, which extra anions balance (two H₂O in an oxide). Restraints kept it within 21 Å, the anions apart, and each hydrogen on an anion near its face. That potential, with D3's dispersion, laid the sheet on the film and set the stack's height. Then r²SCAN+rVV10 relaxed its atoms for up to about eight steps at Γ, and r²SCAN at one other k-point lined up the sheet and the film's middle by the potentials at their atoms. The insulator's edges are medians over 6 cells of the glass alone, which PET-MAD quenched and r²SCAN relaxed. They are from PBE0 with 1/ε∞ of exact exchange, in one snapshot of PET-MAD's zero-point and 300 K vibrations. The sheet is cut from the 2H crystal, as r²SCAN+rVV10 relaxes that. Its edges are the free sheet's in HSE06, each moved as spin–orbit coupling moves r²SCAN's. The code is our DFT code, but for the crystal, the spin–orbit shifts and the glass's ε∞, which are VASP's.", "check_against_measurements": {"summary": "This method failed its check, against 20 barriers for holes by photoemission on MoS₂ and WS₂ of one or more layers. A change of insulator was 1.31 eV off (root mean square), where 0.5 was allowed and predicting no change gives 1.28. The values were 1.0 eV off, and the worst, one each of TiO₂ and ZnO, 2.5 eV. Three changes of channel on silica were 0.95 eV off, against 0.57. Six conduction edges by internal photoemission were from 0.4 eV too low to 1.4 eV too high. These figures are from before hydrogen was tethered to the anions in the melt. The channel's gap, which the barrier for electrons subtracts, is unchecked, as are the density, the permittivity and the bonds.", "properties": {}}, "caveats": ["The barriers rest on the dipoles of the film's faces, which the potential and the assumed amount of hydrogen set, and the standard errors leave that out. The potential feels no long-range field, and nothing keeps a film unpolarised. So a stack's barriers are for the film's middle, between faces whose own can differ by 2 eV. An insulator that is grown on a sheet may meet it quite differently, and its screening of the sheet's gap isn't included.", "A stack has a gap if r²SCAN gives it over 0.3 eV at its one k-point. The others are averaged in, and the mean is unsound if they are the majority.", "By our own rule, a cell is partly crystallised if its cations' strongest Bragg peak is over half a perfect crystal's. Glassy ones have 0.15 to 0.4 of it, and some lie between.", "The hybrid's gaps of these glasses can miss those of real films by about 2 eV either way. Silica's is 9.9 eV against a measured 8.9 (Afanas'ev and Stesmans, 2000).", "The quick quench leaves defects in some films, such as molecules of water, or silicon with under four anions."], "this_stack": {"electron_barrier_ev": null, "hole_barrier_ev": null, "r2scan_gap_at_one_k_point_ev": 0.122}, "mean_of_all_stacks": {"electron_barrier_ev": null, "hole_barrier_ev": null, "percent_with_a_gap": 0.0}, "partly_crystallised": false, "strongest_bragg_peak_of_the_cations": 0.459, "closest_pair_across_without_hydrogen": {"atoms": "S–O", "angstrom": 2.85}, "hydrogens_on_no_anion": 0, "oxygens_with_two_or_more_hydrogens": 0, "quench_ps": 13.8, "structure_from_learned_potential": {"lattice_angstrom": [[11.0, 0.0, 0.0], [-5.5, 9.526, 0.0], [0.0, 0.0, 24.769]], "sites_fractional": [["Mo", 0.1825, 0.6717, 0.0662], ["S", 0.8501, 0.3415, 0.0008], ["S", 0.8468, 0.3364, 0.1268], ["Mo", 0.349, 0.0047, 0.0629], ["S", 0.0187, 0.6712, 0.0031], ["S", 0.0132, 0.6698, 0.1276], ["Mo", 0.1808, 0.1704, 0.0632], ["S", 0.8493, 0.8355, 0.001], ["S", 0.8479, 0.8382, 0.1263], ["Mo", 0.3481, 0.5047, 0.0652], ["S", 0.0142, 0.1729, 1.0], ["S", 0.013, 0.17, 0.1258], ["Mo", 0.5141, 0.8373, 0.0632], ["S", 0.1815, 0.5057, 0.0046], ["S", 0.1802, 0.5032, 0.1281], ["Mo", 0.5149, 0.3375, 0.0634], ["S", 0.1813, 0.0036, 0.0003], ["S", 0.1836, 0.0061, 0.1261], ["Mo", 0.6798, 0.6703, 0.0633], ["S", 0.3477, 0.3392, 0.0011], ["S", 0.3473, 0.3358, 0.1261], ["Mo", 0.8478, 0.0043, 0.0627], ["S", 0.5115, 0.6688, 0.0007], ["S", 0.5159, 0.6735, 0.127], ["Mo", 0.6826, 0.1725, 0.0625], ["S", 0.3459, 0.8352, 0.0012], ["S", 0.3514, 0.8413, 0.1269], ["Mo", 0.8483, 0.5046, 0.0646], ["S", 0.5155, 0.1723, 0.9999], ["S", 0.5181, 0.1713, 0.1242], ["Mo", 0.017, 0.8377, 0.0644], ["S", 0.682, 0.504, 0.0005], ["S", 0.6802, 0.5051, 0.1265], ["Mo", 0.0136, 0.3379, 0.0643], ["S", 0.6807, 0.0049, 0.0], ["S", 0.682, 0.0056, 0.1253], ["O", 0.1539, 0.0942, 0.5418], ["Y", 0.9452, 0.593, 0.5912], ["O", 0.4327, 0.5277, 0.8023], ["Y", 0.1423, 0.1367, 0.409], ["O", 0.3582, 0.1952, 0.6352], ["O", 0.5682, 0.659, 0.4699], ["O", 0.6757, 0.834, 0.8858], ["O", 0.081, 0.9255, 0.3648], ["O", 0.1201, 0.3934, 0.266], ["N", 0.1389, 0.8086, 0.772], ["O", 0.5685, 0.94, 0.466], ["Y", 0.0491, 0.4923, 0.4832], ["Y", 0.2689, 0.581, 0.6136], ["N", 0.8077, 0.4465, 0.2681], ["N", 0.0701, 0.3668, 0.7305], ["O", 0.71, 0.3719, 0.6043], ["Y", 0.2741, 0.951, 0.6479], ["Y", 0.7625, 0.4125, 0.883], ["Y", 0.6976, 0.8506, 0.5189], ["N", 0.3446, 0.7663, 0.6792], ["N", 0.4232, 0.199, 0.2428], ["La", 0.5989, 0.5249, 0.6294], ["O", 0.681, 0.8763, 0.3642], ["N", 0.5169, 0.5354, 0.2748], ["O", 0.2811, 0.6466, 0.7849], ["Y", 0.3604, 0.8419, 0.5168], ["Y", 0.8309, 0.0662, 0.8841], ["N", 0.6103, 0.4215, 0.7185], ["O", 0.3576, 0.855, 0.8624], ["Y", 0.9361, 0.2861, 0.6487], ["Y", 0.1154, 0.6024, 0.726], ["N", 0.021, 0.0266, 0.6963], ["Y", 0.782, 0.9557, 0.7435], ["O", 0.7776, 0.7191, 0.5596], ["O", 0.3977, 0.0652, 0.7213], ["Y", 0.6967, 0.198, 0.5493], ["O", 0.2685, 0.683, 0.4432], ["La", 0.9445, 0.1414, 0.2635], ["O", 0.6691, 0.7911, 0.6774], ["O", 0.0063, 0.9757, 0.8753], ["Y", 0.0865, 0.9887, 0.7784], ["O", 0.6034, 0.2753, 0.3557], ["O", 0.0754, 0.8349, 0.5969], ["Y", 0.7231, 0.5942, 0.2457], ["N", 0.7877, 0.0432, 0.5778], ["Y", 0.0489, 0.8801, 0.5085], ["N", 0.7308, 0.1388, 0.7011], ["N", 0.1508, 0.8087, 0.2428], ["O", 0.3638, 0.9824, 0.3483], ["O", 0.3808, 0.2793, 0.4381], ["N", 0.1287, 0.3298, 0.4658], ["Y", 0.8557, 0.2719, 0.7775], ["O", 0.689, 0.5334, 0.8329], ["Y", 0.5768, 0.9211, 0.6326], ["Y", 0.8303, 0.4622, 0.3627], ["Y", 0.3601, 0.4498, 0.4773], ["Y", 0.4828, 0.748, 0.4086], ["O", 0.8907, 0.3507, 0.4206], ["Y", 0.1917, 0.801, 0.3881], ["Y", 0.6063, 0.8217, 0.2817], ["O", 0.9301, 0.5046, 0.7884], ["O", 0.9256, 0.3499, 0.5496], ["O", 0.6859, 0.0472, 0.2665], ["Y", 0.8472, 0.8191, 0.3702], ["Y", 0.3805, 0.8959, 0.7678], ["Y", 0.3122, 0.3385, 0.248], ["Y", 0.1966, 0.393, 0.8049], ["Y", 0.4589, 0.6597, 0.7274], ["O", 0.5627, 0.8478, 0.7811], ["N", 0.2111, 0.5293, 0.8783], ["O", 0.4774, 0.4194, 0.545], ["O", 0.2873, 0.2486, 0.332], ["N", 0.7349, 0.5881, 0.3902], ["O", 0.2537, 0.2319, 0.7755], ["Y", 0.8984, 0.8626, 0.6348], ["N", 0.9109, 0.9694, 0.4613], ["N", 0.9877, 0.1653, 0.3552], ["O", 0.8511, 0.8116, 0.7853], ["O", 0.9321, 0.6372, 0.8925], ["Y", 0.5781, 0.2272, 0.6759], ["Y", 0.8138, 0.7467, 0.8703], ["O", 0.8534, 0.656, 0.6643], ["Y", 0.6207, 0.2128, 0.2735], ["Y", 0.5015, 0.4312, 0.3568], ["O", 0.9155, 0.111, 0.8039], ["O", 0.9388, 0.6256, 0.4987], ["O", 0.1291, 0.3151, 0.6108], ["Y", 0.1175, 0.6708, 0.8502], ["O", 0.0442, 0.5206, 0.6459], ["O", 0.1242, 0.1191, 0.2397], ["O", 0.3866, 0.497, 0.665], ["La", 0.1445, 0.4268, 0.3632], ["Y", 0.0192, 0.1848, 0.5372], ["O", 0.4784, 0.753, 0.5704], ["N", 0.4675, 0.0331, 0.5896], ["O", 0.5352, 0.2417, 0.8558], ["Y", 0.4598, 0.1289, 0.4204], ["Y", 0.4521, 0.7041, 0.8569], ["N", 0.7877, 0.2325, 0.865], ["Y", 0.2151, 0.251, 0.6801], ["Y", 0.8141, 0.6043, 0.7518], ["La", 0.8129, 0.108, 0.4141], ["N", 0.2632, 0.9546, 0.4684], ["Y", 0.0463, 0.558, 0.2577], ["Y", 0.4875, 0.3587, 0.7938], ["O", 0.4028, 0.7667, 0.3235], ["O", 0.5904, 0.2517, 0.49], ["O", 0.8021, 0.8073, 0.2787], ["La", 0.6953, 0.529, 0.4849], ["Y", 0.3824, 0.1861, 0.5458], ["O", 0.1763, 0.6464, 0.5507], ["O", 0.3803, 0.5202, 0.391], ["N", 0.0634, 0.5886, 0.3445], ["Y", 0.2272, 0.03, 0.2895], ["H", 0.0882, 0.8216, 0.2155], ["H", 0.4039, 0.1621, 0.204], ["H", 0.3982, 0.8545, 0.3233], ["H", 0.2374, 0.8334, 0.2197], ["H", 0.386, 0.9261, 0.8898], ["H", 0.573, 0.1785, 0.8565], ["H", 0.1774, 0.4784, 0.9142], ["H", 0.069, 0.9927, 0.9053]]}, "structure_after_r2scan": {"lattice_angstrom": [[11.0, 0.0, 0.0], [-5.5, 9.526, 0.0], [0.0, 0.0, 24.769]], "sites_fractional": [["Mo", 0.2045, 0.6823, 0.0671], ["S", 0.8713, 0.3508, 0.0001], ["S", 0.8705, 0.3482, 0.1283], ["Mo", 0.3723, 0.0165, 0.0647], ["S", 0.0412, 0.6815, 0.003], ["S", 0.0339, 0.6791, 0.1285], ["Mo", 0.2027, 0.1814, 0.0641], ["S", 0.8708, 0.846, 0.0009], ["S", 0.87, 0.8487, 0.1272], ["Mo", 0.3708, 0.5153, 0.0664], ["S", 0.0366, 0.184, 1.0], ["S", 0.0346, 0.1811, 0.1264], ["Mo", 0.5382, 0.8488, 0.0643], ["S", 0.206, 0.5181, 0.0046], ["S", 0.2023, 0.5137, 0.13], ["Mo", 0.5364, 0.3471, 0.0652], ["S", 0.2044, 0.0146, 0.0013], ["S", 0.204, 0.0158, 0.1271], ["Mo", 0.7026, 0.6822, 0.064], ["S", 0.3706, 0.3497, 0.0021], ["S", 0.3689, 0.346, 0.1282], ["Mo", 0.8702, 0.0148, 0.0631], ["S", 0.5335, 0.6794, 0.0016], ["S", 0.5392, 0.6843, 0.1285], ["Mo", 0.7058, 0.1838, 0.0636], ["S", 0.3692, 0.847, 0.0024], ["S", 0.3741, 0.8514, 0.1285], ["Mo", 0.8712, 0.5145, 0.0649], ["S", 0.5379, 0.1828, 0.001], ["S", 0.5409, 0.1825, 0.1275], ["Mo", 0.0376, 0.8476, 0.0647], ["S", 0.703, 0.5132, 0.0015], ["S", 0.7035, 0.5163, 0.128], ["Mo", 0.036, 0.3496, 0.0646], ["S", 0.7032, 0.0164, 0.0004], ["S", 0.7063, 0.0165, 0.1267], ["O", 0.1493, 0.0949, 0.5372], ["Y", 0.9383, 0.5898, 0.5908], ["O", 0.428, 0.5273, 0.8021], ["Y", 0.1312, 0.1295, 0.4114], ["O", 0.353, 0.1929, 0.6343], ["O", 0.5564, 0.6508, 0.47], ["O", 0.6726, 0.8303, 0.8889], ["O", 0.0743, 0.921, 0.3638], ["O", 0.1074, 0.3841, 0.2635], ["N", 0.1304, 0.8027, 0.7735], ["O", 0.5593, 0.9313, 0.4664], ["Y", 0.0413, 0.4894, 0.4827], ["Y", 0.2612, 0.5767, 0.6135], ["N", 0.7978, 0.4435, 0.2651], ["N", 0.0582, 0.3657, 0.7318], ["O", 0.7034, 0.3658, 0.605], ["Y", 0.267, 0.948, 0.6471], ["Y", 0.7751, 0.4218, 0.8764], ["Y", 0.6861, 0.8416, 0.5194], ["N", 0.3367, 0.7628, 0.6803], ["N", 0.413, 0.1954, 0.2388], ["La", 0.59, 0.5188, 0.6284], ["O", 0.6687, 0.8729, 0.3644], ["N", 0.5075, 0.533, 0.2727], ["O", 0.2725, 0.6412, 0.7858], ["Y", 0.3518, 0.8369, 0.5162], ["Y", 0.8344, 0.0612, 0.8848], ["N", 0.6051, 0.4167, 0.7203], ["O", 0.3557, 0.8534, 0.8623], ["Y", 0.9299, 0.2856, 0.6493], ["Y", 0.1081, 0.5999, 0.7261], ["N", 0.0169, 0.0223, 0.6953], ["Y", 0.7748, 0.9517, 0.7421], ["O", 0.7651, 0.709, 0.5603], ["O", 0.3879, 0.0599, 0.721], ["Y", 0.6887, 0.1953, 0.5494], ["O", 0.2572, 0.6766, 0.4421], ["La", 0.9302, 0.1273, 0.2634], ["O", 0.6612, 0.7856, 0.6777], ["O", 0.0073, 0.9789, 0.8764], ["Y", 0.0814, 0.9878, 0.7771], ["O", 0.5925, 0.2747, 0.3539], ["O", 0.0685, 0.8329, 0.5954], ["Y", 0.7175, 0.5985, 0.248], ["N", 0.7799, 0.036, 0.578], ["Y", 0.0441, 0.8768, 0.5069], ["N", 0.7255, 0.1353, 0.7025], ["N", 0.1528, 0.8072, 0.244], ["O", 0.3589, 0.9858, 0.3459], ["O", 0.3731, 0.2752, 0.4364], ["N", 0.1177, 0.3206, 0.4637], ["Y", 0.8512, 0.265, 0.7784], ["O", 0.6862, 0.5379, 0.8336], ["Y", 0.5693, 0.9165, 0.6316], ["Y", 0.8201, 0.4581, 0.3609], ["Y", 0.3502, 0.4423, 0.4768], ["Y", 0.4725, 0.7402, 0.4093], ["O", 0.8845, 0.3497, 0.4186], ["Y", 0.1879, 0.7962, 0.3843], ["Y", 0.5927, 0.8204, 0.2829], ["O", 0.9154, 0.4963, 0.795], ["O", 0.9186, 0.3437, 0.5486], ["O", 0.6715, 0.0439, 0.264], ["Y", 0.8408, 0.8223, 0.3701], ["Y", 0.3751, 0.892, 0.7664], ["Y", 0.2981, 0.3366, 0.2475], ["Y", 0.1923, 0.3943, 0.8043], ["Y", 0.4533, 0.6562, 0.7266], ["O", 0.5571, 0.8428, 0.7817], ["N", 0.2083, 0.5278, 0.8805], ["O", 0.471, 0.4142, 0.5439], ["O", 0.2746, 0.2477, 0.3297], ["N", 0.7255, 0.5878, 0.3854], ["O", 0.2481, 0.2331, 0.7747], ["Y", 0.8923, 0.8582, 0.6341], ["N", 0.9013, 0.9595, 0.4599], ["N", 0.9723, 0.149, 0.3544], ["O", 0.847, 0.8115, 0.7853], ["O", 0.9352, 0.645, 0.8956], ["Y", 0.5702, 0.2228, 0.6769], ["Y", 0.8135, 0.7475, 0.8696], ["O", 0.8488, 0.6526, 0.6645], ["Y", 0.6074, 0.2087, 0.2722], ["Y", 0.491, 0.4269, 0.3558], ["O", 0.9093, 0.1034, 0.8038], ["O", 0.9299, 0.6205, 0.498], ["O", 0.1216, 0.3116, 0.6113], ["Y", 0.1172, 0.6733, 0.8497], ["O", 0.0385, 0.519, 0.6458], ["O", 0.116, 0.1125, 0.2356], ["O", 0.3783, 0.4926, 0.6651], ["La", 0.1315, 0.417, 0.3633], ["Y", 0.0109, 0.182, 0.5378], ["O", 0.469, 0.7464, 0.5706], ["N", 0.4607, 0.0281, 0.5893], ["O", 0.5447, 0.2493, 0.8554], ["Y", 0.4525, 0.126, 0.4198], ["Y", 0.4512, 0.704, 0.8558], ["N", 0.7931, 0.2302, 0.8693], ["Y", 0.2114, 0.2481, 0.6794], ["Y", 0.8081, 0.6035, 0.7515], ["La", 0.802, 0.1027, 0.4158], ["N", 0.2577, 0.9511, 0.4669], ["Y", 0.0374, 0.5515, 0.2568], ["Y", 0.4827, 0.3586, 0.795], ["O", 0.3904, 0.7683, 0.3252], ["O", 0.5843, 0.2487, 0.4892], ["O", 0.7921, 0.8151, 0.2769], ["La", 0.6878, 0.5257, 0.4835], ["Y", 0.3759, 0.1817, 0.5448], ["O", 0.1684, 0.6413, 0.5501], ["O", 0.3684, 0.5135, 0.3907], ["N", 0.0538, 0.5826, 0.3417], ["Y", 0.2172, 0.0304, 0.2905], ["H", 0.1109, 0.8319, 0.2118], ["H", 0.3722, 0.1415, 0.2035], ["H", 0.3945, 0.8611, 0.3244], ["H", 0.2516, 0.8346, 0.2306], ["H", 0.3895, 0.9288, 0.8881], ["H", 0.5736, 0.1798, 0.8602], ["H", 0.1671, 0.4734, 0.9153], ["H", 0.0748, 0.9927, 0.904]]}, "definitions": "The barrier for holes is the channel's valence edge less the insulator's, and that for electrons is the insulator's conduction edge less the channel's. By our own rule, the glass's valence edge passes over one filled level for every 20 anions, which in oxides usually puts it 0.2 to 0.7 eV under the highest, and with nitrogen can put it further. Its conduction edge passes over up to as many empty levels that are spread over fewer than ten atoms.", "notes_on_the_results": {"why_null": "Most of this design's stacks have no gap, so charge can cross their interfaces and pin the line-up. The mean barriers are left null, as are those of each stack with no gap."}, "run_times": ["r²SCAN and HSE06 on the channel in our DFT code, 2 runs (3 to 12 atoms): 8 to 30 s each on 16 vCPUs (AMD EPYC, Intel Xeon).", "melt, quench and vibrations of the glass with PET-MAD, 6 runs (99 atoms): 1,767 to 1,987 s each on 4 vCPUs (AMD EPYC).", "r²SCAN relaxation of the glass in our DFT code, 6 runs (99 atoms): 132 to 660 s each on 16 vCPUs (AMD EPYC, Intel Xeon).", "levels of the glass in our DFT code, once with HSE06 and twice with dielectric-dependent PBE0, 6 runs (99 atoms): 228 to 455 s each on 16 vCPUs (AMD EPYC).", "melt and quench of the film with PET-MAD, 16 runs (122 atoms): 691 to 2,136 s each on 4 vCPUs (AMD EPYC, Intel Xeon).", "relaxation of the sheet on the film with PET-MAD and D3, 16 runs (158 atoms): 229 to 1,014 s each on 4 vCPUs (AMD EPYC, Intel Xeon).", "r²SCAN+rVV10 relaxation of the stack in our DFT code, 16 runs (158 atoms): 66 to 253 s each on 16 vCPUs (AMD EPYC, Intel Xeon)."]}